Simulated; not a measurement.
{"formula": "BaCaTe2", "space_group": "C2/m", "property": "band gap", "method": {"name": "HSE06, without phonons or spin–orbit coupling, but for the values that name the coupling", "program": "dft", "known_error": "In our tests on 150 semiconductors to which it gave 1 to 4 eV, HSE06 missed the measured gap by 0.3 eV on average, and was up to about 1 eV too narrow in ionic ones."}, "notes": ["HSE06's band edges were sought on its k-mesh, at points where the ground state's bands lie at or near their edges, and where its own levels pointed to a narrower gap. So a place that symmetry doesn't fix is usually taken from those bands, and is only rough.", "The change that spin–orbit coupling makes to the gap is from HSE06 made self-consistent with it.", "In our tests on 16 gaps under 4 eV, HSE06 with the coupling was 0.2 eV narrower than measured on average, and it can be 1 eV narrower in an ionic crystal.", "Coordinates of k are in the reciprocal axes of the conventional cell."], "caution": "The crystal's structure or ground state is in some doubt; see the notes after the results.", "values": {"band_gap_eV": 2.19, "gap_type": "indirect", "valence_top_at": "Γ", "conduction_bottom_at": "zone-boundary point k = (1, 0, 0)", "least_direct_gap_eV": 2.63, "least_direct_gap_at": "near k = (0.75, 0, −0.13)", "band_gap_with_spin_orbit_eV": 1.9, "least_direct_gap_with_spin_orbit_eV": 2.44}, "structure": {"cell": {"a": 15.675, "b": 4.723, "c": 8.223, "beta": 100.07}, "sites": [["Ba", "4i", 0.1308, 0, 0.3733], ["Ca", "4i", 0.3792, 0, 0.1235], ["Te", "2a", 0, 0, 0], ["Te", "2d", 0, 0.5, 0.5], ["Te", "4i", 0.2417, 0, 0.7777]], "relaxed_in": "r²SCAN+rVV10", "starting_structure": "a calculated one from the Alexandria database"}, "ground_state": {"method": "r²SCAN+rVV10", "program": "dft", "energy_above_hull_meV_per_atom": 45, "band_gap_eV": 1.8, "band_gap_with_spin_orbit_eV": 1.55, "magnetic_order": "none"}, "notes_on_the_results": {"notes": ["The remaining notes are on the crystal's structure and ground state.", "Another structure of this formula, one from Alexandria in space group R-3m, lies 20 meV per atom below the crystal."]}, "run_times": {"this_property": ["HSE06 single point with band energies, 2 runs (8 atoms): 6 s (12 k-points, bands at 1 k-point) and 13 s (36 k-points, bands at 7 k-points) on 16 vCPUs (Intel Xeon).", "HSE06+SOC single point with band energies (8 atoms, 12 k-points, bands at 1 k-point): 35 s on 16 vCPUs (Intel Xeon).", "Together these used 14 vCPU-minutes."]}}